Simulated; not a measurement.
{"material": "P4₂/mnm MoO₂(100) on R-3m Bi(01-12)", "family": "joints between two conductors", "design": {"substrate": "Bi", "film": "MoO2 P4_2/mnm", "fit": 1}, "method": "One abrupt interface between two stoichiometric slabs in vacuum, at 0 K, with the film strained to the substrate. Indices are on the axes of each space group's standard setting. Each crystal was relaxed beforehand in r²SCAN+rVV10 in VASP. The learned potential PET-MAD ranked its faces and endings, and with D3 chose the arrangement, and but for magnetic metals and some other magnets set the film's thinning and inner displacements and each slab's far face, which DFT holds as they are. r²SCAN+rVV10 in our DFT code (PAW, 480 eV, dipole correction) relaxed up to 6 Å on each side of the interface, and the same atoms of each slab alone, for up to three pairs of endings. The values are those of the pair with the highest work of separation less the cost of its two cuts, which is the potential's less what the bare slabs gain in DFT.", "check_against_measurements": {"summary": "The works were compared with published values for 30 pairs. The 6 pairs of solid elements, whose values rest on estimated surface energies, were 0.27 J/m² off (root mean square), but the 24 of a metal on a carbide, nitride or boride, mostly measured as liquid drops and then raised by 28% (the median by which the solid metals' calculated surface energies exceed their liquids' measured surface tensions), were 1.3 J/m² too high on average, and their differences hardly beat predicting none (1.15 against 1.26 J/m²). The work functions of 41 faces, nearly all of elements, were 0.31 eV off, and 0.11 eV too low on average. Works between other compounds, and the distance, are unchecked. About a fifth of the library was added after this comparison: most of its magnets, ordered alloys and semimetals, every crystal of over 24 atoms, and those with Pr, Nd or a noble gas.", "properties": {"work of separation": {"bar": "missed, with an error in a change of 1.18 J/m², against a bar of 0.45 and 1.44 for predicting no change", "least_change_taken_as_resolved": "1.45 J/m²"}, "contact potential": {"bar": "missed, with an error in a change of 0.41 eV, against a bar of 0.30 and 0.82 for predicting no change", "least_change_taken_as_resolved": "0.45 eV"}}}, "warnings": ["So thin a slab of Bi(01-12) tends to pair its four planes into two bilayers, and then lacks the bulk's interior.", "MoO₂ is taken to have no magnetic order, and so has no spin here, whether or not r²SCAN would give it a moment.", "Nothing tests how far the two crystals would react in time, or whether this interface could be grown. Other faces, endings or oxygen contents can give very different values."], "caution": "Some of these results are doubtful; see the notes after them.", "substrate": {"formula": "Bi", "space_group": "R-3m", "lattice_lengths_A": [4.524, 4.524, 12.052], "face": "(01-12)", "cells_in_the_ending": 1, "outer_planes_before_relaxing": "Bi₂, Bi₂ at 3.4 Å", "bare_work_function_eV": 4.02}, "film": {"formula": "MoO2", "space_group": "P4_2/mnm", "lattice_lengths_A": [4.912, 4.912, 2.706], "face": "(100)", "cells_in_the_ending": 1, "outer_planes_before_relaxing": "O, Mo at 1.1 Å, O at 2.1 Å, O at 2.5 Å", "on_the_relaxed_bare_face": "each element's outermost atom lies at a depth of 0.0 Å for O and 1.3 Å for Mo", "note": "The lattice lengths are the unstrained crystal's, and the bare levels the strained film's.", "bare_work_function_eV": 6.04}, "fit": "5 cells of MoO₂(100) on 3 of Bi(01-12), with [010] along [01-1-1], in 65.0 Å² and 99 atoms; the film is strained by +0.3% and −2.5% in the plane and +1.6% along its normal", "values": {"work_of_separation_J_per_m2": 0.49, "shortest_distance_across_A": 2.76, "contact_potential_eV": 2.02}, "standard_errors": {"contact_potential_eV": 0.08}, "definitions": {"work_of_separation_J_per_m2": "The energy to part the interface into two relaxed slabs, with the film still strained.", "shortest_distance_across_A": "The shortest distance between an atom of the substrate and one of the film.", "contact_potential_eV": "The film's work function less the substrate's, on the bare faces that join.", "standard_errors": "Rough allowances for tied endings, a field in a slab, charge in r²SCAN's bands or a semimetal's gap on the k-mesh. They aren't statistical, and leave out the method's own error."}, "search": ["the learned potential PET-MAD, with D3's dispersion, relaxed 32 placings, and has a work of separation of 0.42 J/m² for this one", "Bi ends, before relaxing and in one cell of its face, in Bi₂, Bi₂ at 3.4 Å", "MoO₂ ends, before relaxing and in one cell of its face, in O, Mo at 1.1 Å, O at 2.1 Å, O at 2.5 Å"], "other_endings": [], "bonding": "shortest distance across 2.76 Å (O–Bi, the film's atom first); contacts within 1.17 times their covalent radii and 0.7 Å of both atoms' shortest: none", "structure": {"cell_A": [[0.0, 4.792, 0.0], [-13.571, 0.0, 0.0], [0.0, 0.0, 38.4]], "symbols": "Bi Bi Bi Bi Bi Bi Bi Bi Bi Bi Bi Bi Bi Bi Bi Bi Bi Bi Bi Bi Bi Bi Bi Bi O Mo O O Mo O O Mo O O Mo O O Mo O O Mo O O Mo O O Mo O O Mo O O Mo O O Mo O O Mo O O Mo O O Mo O O Mo O O Mo O O Mo O O Mo O O Mo O O Mo O O Mo O O Mo O O Mo O O Mo O O Mo O", "substrate_atoms": 24, "positions_from_the_learned_potential_A": [[-9.06, 3.03, 6.69], [-6.79, 0.26, 6.75], [-6.79, 0.55, 9.8], [-9.05, 2.61, 9.76], [-4.46, 2.87, 13.23], [-6.72, 0.13, 13.34], [-6.72, 0.48, 16.37], [-8.97, 2.54, 16.25], [-4.53, 3.03, 6.69], [-2.27, 0.26, 6.75], [-2.27, 0.55, 9.8], [-4.53, 2.61, 9.76], [-13.5, 2.87, 13.23], [-2.19, 0.13, 13.35], [-2.18, 0.48, 16.37], [-4.45, 2.52, 16.25], [-0.01, 3.03, 6.69], [-11.32, 0.26, 6.75], [-11.32, 0.55, 9.8], [-0.01, 2.61, 9.76], [-8.98, 2.87, 13.23], [-11.24, 0.13, 13.35], [-11.24, 0.49, 16.37], [-13.5, 2.54, 16.25], [-3.07, 2.64, 31.71], [-1.71, 2.85, 30.38], [-3.07, 4.03, 29.54], [-1.71, 1.55, 29.06], [-3.07, 0.48, 27.93], [-1.71, 4.17, 26.95], [-3.07, 1.78, 26.54], [-1.71, 2.86, 25.47], [-3.08, 3.95, 24.44], [-1.71, 1.52, 23.95], [-3.18, 0.44, 23.03], [-1.73, 4.2, 21.94], [-3.08, 1.64, 21.35], [-1.78, 2.91, 20.62], [-3.06, 3.09, 19.18], [-5.79, 2.64, 31.71], [-4.43, 2.85, 30.38], [-5.78, 4.03, 29.54], [-4.42, 1.55, 29.06], [-5.78, 0.48, 27.93], [-4.43, 4.17, 26.95], [-5.78, 1.78, 26.54], [-4.42, 2.86, 25.47], [-5.77, 3.95, 24.44], [-4.43, 1.6, 24.03], [-5.67, 0.44, 23.03], [-4.42, 4.09, 21.9], [-5.77, 1.64, 21.36], [-4.43, 2.84, 20.52], [-5.8, 3.09, 19.19], [-8.5, 2.64, 31.71], [-7.14, 2.85, 30.38], [-8.5, 4.03, 29.54], [-7.14, 1.55, 29.06], [-8.5, 0.48, 27.93], [-7.14, 4.17, 26.95], [-8.5, 1.78, 26.54], [-7.14, 2.86, 25.47], [-8.5, 3.95, 24.41], [-7.14, 1.52, 23.95], [-8.59, 0.46, 23.02], [-7.12, 4.2, 21.95], [-8.5, 1.73, 21.4], [-7.08, 2.91, 20.62], [-8.48, 3.22, 19.32], [-11.22, 2.64, 31.71], [-9.86, 2.85, 30.38], [-11.21, 4.03, 29.54], [-9.85, 1.55, 29.06], [-11.21, 0.48, 27.93], [-9.85, 4.17, 26.95], [-11.21, 1.78, 26.54], [-9.85, 2.86, 25.47], [-11.21, 3.95, 24.46], [-9.86, 1.58, 24.02], [-11.21, 0.44, 23.03], [-9.88, 4.14, 21.89], [-11.21, 1.63, 21.38], [-9.93, 2.86, 20.55], [-11.21, 3.03, 19.12], [-0.36, 2.64, 31.71], [-12.57, 2.85, 30.38], [-0.35, 4.03, 29.54], [-12.57, 1.55, 29.06], [-0.35, 0.48, 27.93], [-12.57, 4.17, 26.95], [-0.35, 1.78, 26.54], [-12.57, 2.86, 25.47], [-0.35, 3.96, 24.41], [-12.56, 1.58, 24.02], [-0.27, 0.46, 23.02], [-12.54, 4.14, 21.89], [-0.35, 1.74, 21.41], [-12.5, 2.87, 20.55], [-0.38, 3.22, 19.32]], "relaxed_positions_A": [[-9.06, 3.03, 6.69], [-6.79, 0.26, 6.75], [-6.79, 0.55, 9.8], [-9.05, 2.61, 9.76], [-4.53, 3.07, 13.09], [-6.8, 0.33, 13.37], [-6.8, 0.67, 16.41], [-9.05, 2.74, 16.12], [-4.53, 3.03, 6.69], [-2.27, 0.26, 6.75], [-2.27, 0.55, 9.8], [-4.53, 2.61, 9.76], [-13.58, 3.06, 13.08], [-2.26, 0.33, 13.38], [-2.27, 0.68, 16.42], [-4.54, 2.72, 16.1], [-0.01, 3.03, 6.69], [-11.32, 0.26, 6.75], [-11.32, 0.55, 9.8], [-0.01, 2.61, 9.76], [-9.07, 3.06, 13.08], [-11.32, 0.33, 13.4], [-11.32, 0.69, 16.45], [-13.59, 2.75, 16.12], [-3.08, 2.55, 31.29], [-1.72, 2.76, 29.96], [-3.07, 3.94, 29.12], [-1.71, 1.46, 28.64], [-3.07, 0.39, 27.5], [-1.71, 4.08, 26.52], [-3.07, 1.69, 26.12], [-1.71, 2.77, 25.05], [-3.08, 3.88, 24.02], [-1.71, 1.45, 23.52], [-3.18, 0.35, 22.58], [-1.72, 4.02, 21.55], [-3.07, 1.45, 20.85], [-1.72, 2.75, 20.21], [-3.05, 3.06, 18.83], [-5.79, 2.55, 31.29], [-4.43, 2.76, 29.96], [-5.79, 3.94, 29.12], [-4.43, 1.46, 28.64], [-5.79, 0.39, 27.5], [-4.43, 4.08, 26.52], [-5.78, 1.69, 26.12], [-4.43, 2.77, 25.05], [-5.77, 3.88, 24.02], [-4.43, 1.52, 23.58], [-5.67, 0.35, 22.58], [-4.43, 3.93, 21.52], [-5.78, 1.45, 20.85], [-4.43, 2.71, 20.15], [-5.8, 3.06, 18.83], [-8.5, 2.55, 31.29], [-7.14, 2.76, 29.96], [-8.5, 3.94, 29.12], [-7.14, 1.46, 28.64], [-8.5, 0.39, 27.5], [-7.14, 4.08, 26.52], [-8.5, 1.69, 26.12], [-7.14, 2.77, 25.05], [-8.5, 3.88, 24.01], [-7.14, 1.45, 23.52], [-8.58, 0.35, 22.59], [-7.14, 4.02, 21.55], [-8.5, 1.47, 20.87], [-7.13, 2.75, 20.21], [-8.49, 3.07, 18.84], [-11.22, 2.55, 31.29], [-9.86, 2.76, 29.96], [-11.21, 3.94, 29.12], [-9.86, 1.46, 28.64], [-11.21, 0.39, 27.5], [-9.86, 4.08, 26.52], [-11.21, 1.69, 26.12], [-9.85, 2.77, 25.05], [-11.21, 3.88, 24.03], [-9.87, 1.5, 23.57], [-11.21, 0.35, 22.58], [-9.87, 3.95, 21.52], [-11.21, 1.44, 20.84], [-9.87, 2.72, 20.17], [-11.21, 3.06, 18.8], [-0.36, 2.55, 31.29], [-12.57, 2.76, 29.96], [-0.36, 3.94, 29.12], [-12.57, 1.46, 28.64], [-0.36, 0.39, 27.5], [-12.57, 4.08, 26.52], [-0.36, 1.69, 26.12], [-12.57, 2.77, 25.05], [-0.35, 3.88, 24.01], [-12.56, 1.5, 23.56], [-0.27, 0.35, 22.59], [-12.56, 3.96, 21.52], [-0.35, 1.47, 20.87], [-12.56, 2.72, 20.16], [-0.37, 3.07, 18.84]], "largest_force_eV_per_A": 0.041}, "notes_on_the_results": {"warnings": ["Bi has few states at its Fermi level, which its faces, strain or doping can therefore move, and it's calculated without spin–orbit coupling. On this k-mesh its slab shows a gap of 0.16 eV, within which that level is unsure, and the standard errors allow half of it."]}, "run_times": ["structure search with the learned potential PET-MAD and D3 (99 atoms): 204 s on 16 vCPUs (AMD EPYC).", "r²SCAN+rVV10 relaxation of a slab in our DFT code, 3 runs (24 to 99 atoms): 73 to 1,218 s each on 16 vCPUs (AMD EPYC, Intel Xeon).", "r²SCAN+rVV10 single point of a slab in our DFT code (99 atoms): 144 s on 60 vCPUs (AMD EPYC).", "r²SCAN+rVV10 single point of a slab in our DFT code, 2 runs (24 to 75 atoms): 45 to 124 s each on 16 vCPUs (AMD EPYC)."]}